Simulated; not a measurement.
{"formula": "Sr2BiIrO6", "space_group": "P2_1/c", "property": "Bader charges", "method": {"name": "r²SCAN, with Bader's analysis of the density", "program": "our DFT code", "known_error": "In our tests on over 100 crystals, our DFT code's and VASP's mean charges of an element differed by 0.01 e in the median, and by about 0.3 e at most, in perchlorates, where our DFT code's match a calculation with all the electrons."}, "notes": ["A Bader charge is not an oxidation state: in a salt it's usually smaller, and in an alloy it also counts how the atoms share the space.", "Our own script averages the atoms' charges, and gives any maximum of the density on a bond between two like atoms of a non-metal or metalloid to those atoms.", "Electrons between the atoms, as in an electride, count as an atom's unless the density has a maximum there.", "The values leave out spin–orbit coupling.", "The remaining notes are on the crystal's structure and ground state.", "Without a U, r²SCAN can turn an insulating oxide or halide with moments into a metal.", "The magnetic orders were compared without spin–orbit coupling, which is strong on Ir, and can change which is lowest.", "r²SCAN can give a metal moments that are too large, or that the real one lacks, and can choose the wrong order."], "values": {"mean_charges_e": {"Sr": 1.63, "Bi": 1.96, "Ir": 1.99, "O": -1.2}, "mean_basin_volumes_Å3": {"Sr": 16.4, "Bi": 16.7, "Ir": 11.5, "O": 13.6}}, "structure": {"cell": {"a": 5.813, "b": 5.984, "c": 10.007, "beta": 124.82}, "sites": [["Sr", "4e", 0.2664, 0.049, 0.7507], ["Bi", "2a", 0, 0, 0], ["Ir", "2d", 0.5, 0, 0.5], ["O", "4e", 0.1802, 0.0317, 0.2744], ["O", "4e", 0.2718, 0.6913, 0.0459], ["O", "4e", 0.3683, 0.2262, 0.0547]], "relaxed_in": "r²SCAN", "starting_structure": "a calculated one from the Alexandria database"}, "ground_state": {"method": "r²SCAN", "program": "our DFT code", "energy_above_hull_meV_per_atom": 42, "magnetic_order": "antiferromagnetic"}, "run_times": {"this_property": ["Our DFT code, r²SCAN single point with Bader charges (20 atoms, 300 k-points, spin-polarised): 2.1 min on 16 vCPUs (AMD EPYC)."]}}